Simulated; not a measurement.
{"formula": "Li2MgHg3", "space_group": "P4/mmm", "property": "relaxed structure and formation energy", "method": {"name": "r²SCAN", "program": "our DFT code", "known_error": "On alloys and other crystals with few anions or none in our tests, it missed measured formation enthalpies by 0.05 eV per atom and volumes by 1.5% on average. Its competing phases and elements may have used any of our builds. Put on one zero, their energies agreed within 0.13 meV per atom in nine of ten, but about one magnetic run in fifty ended in another state."}, "notes": ["A learned potential took the relaxation's first steps, and DFT finished it. No distortion of lower symmetry was looked for, except any that an order of spins or orbitals brings, so the crystal may be unstable against one.", "The values with spin–orbit coupling rest on a further run, with no atom moved. All the others leave it out. In our tests on six compounds, our DFT code and VASP differed by 0.01 eV per atom on average in the coupling's effect on the formation energy.", "The hull is built from a list of measured and predicted phases of these elements, in the same method. Most of those were relaxed by a learned potential and then loosely by DFT, which in a few left the potential's cell as it was.", "The states at the Fermi level are averaged over about 0.1 eV.", "A label such as Hg1 counts that element's sites, in the structure's order.", "The formation energy is relative to bcc Li, hcp Mg and solid Hg.", "Our list of phases has no other structure of this formula, so none was compared."], "values": {"formation_energy_eV_per_atom": -0.337, "energy_above_hull_meV_per_atom": 0, "cohesive_energy_eV_per_atom": 1.38, "band_gap_eV": 0.0, "states_at_fermi_level_per_eV_per_atom": 0.27, "unenhanced_sommerfeld_coefficient_mJ_per_K2_per_mol_of_atoms": 0.65, "density_g_per_cm3": 9.44, "volume_Å3_per_atom": 18.76, "magnetic_order": "none", "formation_energy_with_spin_orbit_eV_per_atom": -0.377, "band_gap_with_spin_orbit_eV": 0.0, "states_at_fermi_level_with_spin_orbit_per_eV_per_atom": 0.28, "dimensions_of_bonding": 3, "is_polar": false, "nearest_neighbours_Å": {"Li–Hg": 2.84, "Mg–Hg": 2.98}, "neighbours": {"Li": "8 Hg (4 at 2.84 and 4 at 2.87 Å), 5 Li (1 at 3.24 and 4 at 3.35 Å) and 1 Mg at 3.38 Å", "Mg": "8 Hg at 2.98 Å, 4 Mg at 3.35 Å and 2 Li at 3.38 Å", "Hg1": "8 Li at 2.87 Å and 6 Hg (2 at 3.19 and 4 at 3.35 Å)", "Hg2": "4 Li at 2.84 Å, 4 Mg at 2.98 Å and 5 Hg (1 at 3.19 and 4 at 3.35 Å)"}, "lowest_mixture_of_other_formulas": [{"formula": "Li5MgHg6", "space_group": "Immm", "share_of_atoms": 0.5, "formation_energy_eV_per_atom": -0.36, "structure_is_from": "Alexandria"}, {"formula": "LiMgHg2", "space_group": "Fm-3m", "share_of_atoms": 0.5, "formation_energy_eV_per_atom": -0.312, "structure_is_from": "the Materials Project"}], "energy_above_that_mixture_meV_per_atom": -1}, "structure": {"cell": {"a": 3.355, "c": 9.999}, "sites": [["Li", "2g", 0, 0, 0.338], ["Mg", "1a", 0, 0, 0], ["Hg", "1d", 0.5, 0.5, 0.5], ["Hg", "2h", 0.5, 0.5, 0.1811]], "relaxed_in": "r²SCAN", "before_relaxation": {"source": "a calculated one from the Open Quantum Materials Database", "space_group": "P4/mmm", "cell": {"a": 3.359, "c": 10.195}, "sites": [["Li", "2g", 0, 0, 0.3399], ["Mg", "1a", 0, 0, 0], ["Hg", "1d", 0.5, 0.5, 0.5], ["Hg", "2h", 0.5, 0.5, 0.1823]]}}, "notes_on_the_results": {"notes": ["The relaxed crystal is itself among the listed phases, one from OQMD.", "No lower state came from starting with parallel spins."]}, "run_times": {"relaxation_and_ground_state": ["The learned potential PET-MAD, first guess at the structure, which DFT may not use (6 atoms): 15 s on 4 vCPUs (Intel Xeon).", "Our DFT code, r²SCAN single point, 5 runs (6 atoms): from 9 s (100 k-points, spin-polarised) to 16 s (768 k-points) on 4 vCPUs (Intel Xeon), summing to 53 s.", "Our DFT code, r²SCAN relaxation (6 atoms, 324 k-points, 7 steps): 22 s on 4 vCPUs (Intel Xeon).", "Our DFT code, r²SCAN relaxation (6 atoms, 768 k-points, 7 steps): 15 s on 16 vCPUs (Intel Xeon).", "Our DFT code, r²SCAN single point with band energies (6 atoms, 392 k-points, bands at 196 k-points): 23 s on 4 vCPUs (Intel Xeon).", "Our DFT code, r²SCAN single point with density of states (6 atoms, 144 k-points, 1,152-point k-mesh for the density of states): 33 s on 4 vCPUs (Intel Xeon).", "Our DFT code, r²SCAN+SOC single point with density of states (6 atoms, 144 k-points, 1,152-point k-mesh for the density of states): 14 s on 16 vCPUs (Intel Xeon).", "Together these used 17 vCPU-minutes."]}}